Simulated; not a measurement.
{"formula": "Zr2Ru12P7", "space_group": "P-6", "property": "orbital make-up of the electronic states", "method": {"name": "r²SCAN, with Löwdin's projections of the states", "program": "our DFT code", "known_error": "In our tests on 61 crystals, our DFT code and VASP agreed within 0.05 eV on a centre and 1 point on a share nine times in ten, but another choice of orbitals often changes a share by 10 to 60% of itself, and typically moves a centre by 0.1 eV, or by 0.3 for an early metal's d and 0.7 for a metal's p."}, "notes": ["Our DFT code projects the states on free atoms' orbitals, made orthogonal by Löwdin's method, and our own script averages over energy, so counts and shares are approximate.", "A shell's centre is the mean energy of the middle 80% of its filled states, over all its element's atoms, and its marks are the means around their 10% and 90% points. Its count includes its share of the bonds, so a formally empty shell has one too.", "Energies are from the Fermi level, and states are counted down to −12 eV, or −17 for Zr 4d and P 3p. A shell may have gaps between its marks, so its centre is a mean and needn't be a level. Weight in a distant band can pull a mark far out, and the centre too.", "Densities of states are of both spins, and are converged to about 5%, except beside narrow peaks and in dips. Those at the Fermi level are averaged over about 0.1 eV, so beside a steep edge they take in its tail.", "The rest of the states lies in shells that aren't named, such as most elements' outer s, or in no orbital, as between the atoms. Most metals' empty p shells aren't projected on, so their neighbours' counts and shares take in part of that weight."], "values": {"filled_shells": {"Zr 4d": {"electrons_per_atom": 2.9, "centre_eV": -2.69, "lower_mark_eV": -7.3, "upper_mark_eV": -0.7}, "Ru 4d": {"electrons_per_atom": 7.2, "centre_eV": -3.01, "lower_mark_eV": -6.1, "upper_mark_eV": -0.9}, "P 3p": {"electrons_per_atom": 3.3, "centre_eV": -5.57, "lower_mark_eV": -7.2, "upper_mark_eV": -2.3}}, "states_at_the_fermi_level_per_eV_per_atom": 0.13, "mean_states_per_eV_per_atom_in_ranges_from_the_fermi_level": {"−1.5 to 0 eV": 0.77, "−0.3 to 0 eV": 0.21, "0 to 0.3 eV": 0.28, "0 to 1.5 eV": 0.54}, "shares_at_the_fermi_level_percent": {"Ru 4d": 73, "Zr 4d": 9, "P 3p": 8, "the rest": 10}, "states_at_the_fermi_level_per_eV_per_atom_of_its_element": {"Zr 4d": 0.13, "Ru 4d": 0.17, "P 3p": 0.031}}, "structure": {"cell": {"a": 9.298, "c": 3.877}, "sites": [["Zr", "1a", 0, 0, 0], ["Zr", "1d", "1/3", "2/3", 0.5], ["Ru", "3j", 0.0987, 0.4045, 0], ["Ru", "3j", 0.3924, 0.2219, 0], ["Ru", "3k", 0.0575, 0.7801, 0.5], ["Ru", "3k", 0.5411, 0.1192, 0.5], ["P", "1e", "2/3", "1/3", 0], ["P", "3j", 0.0899, 0.64, 0], ["P", "3k", 0.2625, 0.0497, 0.5]], "relaxed_in": "r²SCAN", "starting_structure": "a calculated one from the Alexandria database"}, "ground_state": {"method": "r²SCAN", "program": "our DFT code", "energy_above_hull_meV_per_atom": 0, "magnetic_order": "none"}, "notes_on_the_results": {"notes": ["Within 1.5 eV of the Fermi level the density of states, per eV and atom and averaged over about 0.1 eV, is highest (1.34) at the lower end of that range. Within 1.5 eV of the Fermi level it is lowest (0.13) at the Fermi level."]}, "run_times": {"this_property": ["Our DFT code, r²SCAN single point with density of states (21 atoms, 225 k-points, 1,088-point k-mesh for the density of states): 67 s on 16 vCPUs (AMD EPYC)."]}}